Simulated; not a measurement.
{"material": "Cr(110) on CaTiO₃(001) (orthorhombic perovskite structure)", "family": "metal films on oxides and halides", "design": {"metal": "Cr(110)", "substrate": "CaTiO3(001)"}, "interface": "Cr(110) on CaTiO₃(001) (orthorhombic perovskite structure)", "metal_structure": "bcc", "model": "A clean film on a clean face, at 0 K. It is strained to a common cell with at least six of its atoms to a layer, and never to a smaller one or a multiple of that, even where the two lattices match, so it usually meets the face at many different sites. The work of adhesion is the work to part them, or twice the metal's surface energy if that is less. The contact angle follows from it by the Young–Dupré equation.", "method": "r²SCAN+rVV10 with PAW at 450 eV, in our DFT code. The learned potential PET-MAD searched for the face's reconstruction and the film's placing, and DFT relaxed the lowest that it found, with the ceramic's lower half held and the film's outer layers rigid. There is no dipole correction. Each material's crystal and surface energy, and an insulator's band edges, were calculated once beforehand, and aren't among this design's timed runs.", "check_against_measurements": {"summary": "The work of adhesion was compared with published wetting, mostly read at second hand (Harding 1970, Ogino 1973, Li 1992, Gladkikh 2015, and others). Nearly all is of liquid drops, whose works were divided by 0.78, the median ratio of the liquids' measured tensions to the calculated surface energies. On 46 pairs, changes were 0.73 J/m² off, against 0.84 for predicting none, but changes of substrate alone were no better than predicting none, and Fe, Co and Ni on silica came out about 1 J/m² too low. So the least change is supported only for a change of metal. A single contact angle, fitted to all pairs, does better, at 0.60. Pairs that reacted in the laboratory were left out, though some are allowed here, such as Ti on MgO. The angle was not scored, and the height and the barrier are unchecked. Three pairs that were found later, on Y₂O₃ and BaTiO₃, were missed by 0.4 to 0.6 J/m², and leave those figures nearly as they are. Only 16 of the listed crystals were compared, so the rest are unchecked, as are films of Sb, Bi and compounds.", "properties": {"work of adhesion": {"bar": "missed, with an error in a change of 0.73 J/m² where at most 0.45 was allowed, and 73% of signs right where 80% were needed", "least_change_taken_as_resolved": "0.8 J/m²"}}, "failed": {"a work of adhesion's change between two substrates": "an error in a change of 0.68 J/m², against a bar of 0.45 and 0.60 for predicting no change"}}, "known_limit": "The work to part is the strained film's, while the metal's surface energy is the unstrained one. The contact angle, the cap on the work of adhesion and any interface energy therefore mix the two, and may be biased where the strain changes the film's area by over 5%, as it does in this cell. The size of that bias wasn't calculated.", "warnings": ["A barrier below about 1 eV may be no barrier at all, since r²SCAN's Fermi level stops near its own conduction edge, which lies up to 0.8 eV below HSE06's.", "This method makes chromium far too magnetic, with 2.4 to 2.8 μB inside test films and a lattice constant of 2.945 Å in our DFT code, and 2.7 μB and 2.950 Å for the crystal in VASP, against a measured 0.62 μB and 2.884 Å (as quoted by Harris-Lee et al. 2021, arXiv:2103.02532). Held nonmagnetic, in cells of other strains, its surface energy was a quarter higher, and its work to part about 0.1 J/m² higher on three oxides and 1.0 higher on one nitride. So its values needn't be real chromium's.", "The pair was screened for reactions by a potential with no spin, which can miss this metal's.", "There is no Hubbard U, and no spin unless the metal is a magnet, so electrons that pass to the oxide's cations are poorly described."], "work_of_adhesion_J_per_m2": 2.11, "work_to_part_J_per_m2": 2.11, "work_to_part_before_sides_relax_J_per_m2": 4.17, "work_to_part_by_PET_MAD_J_per_m2": 1.96, "given_back_as_sides_relax_J_per_m2": {"film": 0.13, "ceramic": 1.93}, "contact_angle_degrees": 109, "metal_surface_energy_J_per_m2": 3.13, "ceramic_surface_energy_mean_of_both_faces_J_per_m2": 1.35, "first_layer_above_highest_ceramic_atom_angstrom": 1.27, "first_layer_to_nearest_ceramic_atom": {"Cr–O": {"least_angstrom": 1.91, "mean_angstrom": 2.2, "film_atoms": 22, "film_atoms_near_the_least": 19, "near_means_within_angstrom": 0.35}, "Cr–Ca": {"least_angstrom": 2.9, "mean_angstrom": 3.37, "film_atoms": 22, "film_atoms_near_the_least": 10, "near_means_within_angstrom": 0.35}, "Cr–Ti": {"least_angstrom": 2.75, "mean_angstrom": 3.25, "film_atoms": 22, "film_atoms_near_the_least": 11, "near_means_within_angstrom": 0.35}}, "in_the_top_angstrom_of_a_cell_of_the_bare_face": "4 O, 2 Ca and 2 Ti", "area_angstrom2": 124.0, "film_principal_strains": [-0.0363, -0.0461], "angle_as_laid_between_film_shortest_in_plane_bond_and_face_shortest_repeat_degrees": 25.0, "k_mesh": [3, 2, 1], "electron_barrier_with_HSE06_edges_eV": 0.0, "ceramic_HSE06_gap_on_its_mesh_eV": 3.94, "barrier_range_over_the_middle_atoms_eV": 1.08, "barrier_definition": "The bulk's HSE06 conduction edge, lined up on the electrostatic potential at the slab's middle atoms, less the slab's r²SCAN+rVV10 Fermi level. The range is the span of those atoms' line-ups. That span is between single sites of a thin, relaxed slab, and isn't the mean's error. In 173 test designs the innermost atoms alone moved the mean by at most about 0.25 eV.", "bulk_HSE06_and_r2SCAN_edges_seconds_on_16_CPUs": 83, "crystals": ["CaTiO₃ is indexed in Pnma, with a = 5.435 Å, b = 7.608 Å, c = 5.350 Å, as DFT relaxed it. It started from the Crystallography Open Database's entry 1567488, which PET-MAD relaxed first."], "structure_relaxed_by_PET_MAD": {"cell_angstrom": [[5.435, 7.608, 0.0], [-10.869, 7.608, 0.0], [0.0, 0.0, 28.67]], "elements": ["O", "O", "O", "O", "O", "O", "O", "O", "O", "Ca", "Ca", "Ca", "Ti", "Ti", "Ti", "Ti", "Ti", "Ti", "Ca", "Ca", "Ca", "O", "O", "O", "O", "O", "O", "O", "O", "O", "O", "O", "O", "O", "O", "O", "O", "O", "O", "Ca", "Ca", "Ca", "Ti", "Ti", "Ti", "Ti", "Ti", "Ti", "Ca", "Ca", "Ca", "O", "O", "O", "O", "O", "O", "O", "O", "O", "O", "O", "O", "O", "O", "O", "O", "O", "O", "Ca", "Ca", "Ca", "Ti", "Ti", "Ti", "Ti", "Ti", "Ti", "Ca", "Ca", "Ca", "O", "O", "O", "O", "O", "O", "O", "O", "O", "O", "O", "O", "O", "O", "O", "O", "O", "O", "Ca", "Ca", "Ca", "Ti", "Ti", "Ti", "Ti", "Ti", "Ti", "Ca", "Ca", "Ca", "O", "O", "O", "O", "O", "O", "O", "O", "O", "Cr", "Cr", "Cr", "Cr", "Cr", "Cr", "Cr", "Cr", "Cr", "Cr", "Cr", "Cr", "Cr", "Cr", "Cr", "Cr", "Cr", "Cr", "Cr", "Cr", "Cr", "Cr", "Cr", "Cr", "Cr", "Cr", "Cr", "Cr", "Cr", "Cr", "Cr", "Cr", "Cr", "Cr", "Cr", "Cr", "Cr", "Cr", "Cr", "Cr", "Cr", "Cr", "Cr", "Cr", "Cr", "Cr", "Cr", "Cr", "Cr", "Cr", "Cr", "Cr", "Cr", "Cr", "Cr", "Cr", "Cr", "Cr", "Cr", "Cr", "Cr", "Cr", "Cr", "Cr", "Cr", "Cr", "Cr", "Cr", "Cr", "Cr", "Cr", "Cr", "Cr", "Cr", "Cr", "Cr", "Cr", "Cr", "Cr", "Cr", "Cr", "Cr", "Cr", "Cr", "Cr", "Cr", "Cr", "Cr"], "positions_angstrom": [[-0.917, 11.352, 5.5], [-6.352, 11.352, 5.5], [-0.917, 3.744, 5.5], [-0.917, 7.666, 5.5], [-6.352, 7.666, 5.5], [4.517, 7.666, 5.5], [-2.886, 13.313, 5.98], [2.549, 5.705, 5.98], [-2.886, 5.705, 5.98], [-5.208, 9.509, 6.401], [0.227, 1.901, 6.401], [0.227, 9.509, 6.401], [-2.404, 7.555, 6.432], [-7.839, 7.555, 6.432], [3.031, 7.555, 6.432], [-2.404, 11.463, 6.432], [-7.839, 11.463, 6.432], [-2.404, 3.855, 6.432], [-5.246, 5.705, 6.199], [-5.246, 13.313, 6.199], [0.188, 5.705, 6.199], [-2.844, 9.509, 6.447], [-8.278, 9.509, 6.447], [2.591, 9.509, 6.447], [-4.314, 11.598, 7.495], [1.121, 3.99, 7.495], [-4.314, 3.99, 7.495], [-9.749, 7.42, 7.495], [1.121, 7.42, 7.495], [-4.314, 7.42, 7.495], [-1.641, 11.666, 8.058], [-7.075, 11.666, 8.058], [-1.641, 4.058, 8.058], [-7.075, 7.352, 8.058], [3.794, 7.352, 8.058], [-1.641, 7.352, 8.058], [-0.138, 9.509, 8.684], [-5.572, 9.509, 8.684], [-0.138, 1.902, 8.684], [-2.866, 13.313, 9.132], [2.568, 5.705, 9.132], [-2.866, 5.705, 9.132], [-5.295, 7.622, 9.054], [-10.73, 7.622, 9.054], [0.14, 7.622, 9.054], [-5.295, 11.397, 9.054], [0.14, 3.789, 9.054], [-5.295, 3.789, 9.054], [-2.463, 9.509, 9.134], [-7.897, 9.509, 9.134], [-2.463, 1.901, 9.134], [-5.307, 13.313, 9.452], [0.127, 5.705, 9.452], [-5.307, 5.705, 9.452], [-3.856, 11.104, 10.22], [1.579, 3.496, 10.22], [-3.856, 3.496, 10.22], [-3.856, 7.916, 10.22], [-9.291, 7.916, 10.22], [1.579, 7.916, 10.22], [-1.135, 11.136, 10.71], [-6.568, 11.143, 10.705], [-1.115, 3.527, 10.734], [-1.132, 7.874, 10.732], [-6.562, 7.864, 10.72], [4.313, 7.894, 10.719], [-8.017, 5.699, 11.455], [2.852, 5.73, 11.474], [-2.599, 5.688, 11.462], [-5.245, 9.493, 11.73], [0.214, 1.894, 11.807], [0.248, 9.513, 11.676], [-2.69, 7.615, 11.795], [-8.136, 7.62, 11.795], [2.828, 7.631, 11.816], [-2.67, 11.395, 11.744], [-8.135, 11.396, 11.8], [-2.63, 3.789, 11.806], [-5.564, 5.739, 11.766], [-5.582, 13.309, 11.745], [-0.12, 5.698, 11.769], [-2.848, 9.515, 12.137], [-8.276, 9.505, 12.143], [2.593, 9.514, 12.149], [-4.305, 11.777, 12.97], [1.193, 4.162, 12.963], [-4.248, 4.079, 12.978], [-9.708, 7.26, 12.922], [1.187, 7.286, 13.045], [-4.243, 7.302, 12.97], [-1.629, 11.668, 13.406], [-7.014, 11.606, 13.393], [-1.535, 3.989, 13.499], [-6.996, 7.419, 13.465], [3.853, 7.488, 13.456], [-1.592, 7.273, 13.445], [-0.224, 9.502, 13.946], [-5.332, 9.53, 14.074], [0.219, 1.906, 14.132], [-8.404, 5.692, 14.201], [2.582, 5.686, 14.294], [-2.967, 5.664, 14.304], [-5.468, 7.614, 14.58], [-10.885, 7.639, 14.689], [-0.067, 7.648, 14.433], [-5.505, 11.334, 14.461], [0.035, 3.765, 14.68], [-5.528, 3.781, 14.441], [-2.674, 9.608, 14.365], [-8.224, 9.381, 14.415], [-2.624, 1.946, 14.404], [-5.838, 13.338, 15.251], [0.346, 5.727, 15.236], [-5.234, 5.696, 14.913], [-3.893, 11.502, 15.667], [1.985, 3.654, 15.666], [-4.078, 3.395, 15.786], [-3.677, 8.027, 15.77], [-9.076, 7.38, 15.51], [1.18, 8.358, 15.833], [-2.223, 14.322, 17.029], [6.65, 10.158, 17.116], [4.289, 8.705, 17.124], [2.208, 12.118, 17.151], [0.3, 15.658, 17.127], [-1.799, 18.933, 16.979], [4.671, 13.531, 16.928], [2.767, 16.833, 17.188], [-4.769, 12.81, 16.988], [7.299, 14.873, 17.216], [-0.324, 10.846, 17.037], [-2.457, 11.685, 17.016], [-4.394, 15.46, 17.167], [4.042, 6.366, 17.002], [1.914, 9.695, 17.137], [-0.132, 13.29, 16.865], [-1.795, 16.641, 17.254], [4.369, 11.107, 17.152], [2.538, 14.495, 17.152], [0.478, 18.112, 17.038], [6.848, 12.581, 17.006], [4.968, 15.996, 17.071], [-1.238, 12.516, 19.03], [-3.21, 15.969, 19.1], [-5.671, 14.565, 19.049], [3.22, 10.428, 19.094], [1.234, 13.884, 19.058], [-0.725, 17.348, 19.102], [5.686, 11.847, 19.041], [3.739, 15.22, 19.083], [1.748, 18.735, 19.052], [8.192, 13.145, 19.043], [0.748, 9.063, 19.063], [-3.455, 13.531, 18.992], [5.432, 9.408, 19.143], [2.972, 7.982, 19.076], [0.988, 11.496, 19.062], [-0.974, 14.873, 19.095], [-2.956, 18.424, 19.053], [3.478, 12.844, 19.121], [1.498, 16.305, 19.108], [-0.474, 19.781, 18.992], [5.925, 14.238, 19.047], [-1.458, 10.084, 19.082], [-2.214, 14.23, 21.088], [6.679, 10.08, 21.088], [4.208, 8.697, 21.088], [2.232, 12.155, 21.088], [0.256, 15.613, 21.088], [-1.72, 19.071, 21.088], [4.702, 13.538, 21.088], [2.726, 16.996, 21.088], [-4.685, 12.846, 21.088], [7.173, 14.921, 21.088], [-0.238, 10.772, 21.088], [-2.461, 11.809, 21.088], [-4.438, 15.267, 21.088], [3.961, 6.276, 21.088], [1.985, 9.734, 21.088], [0.009, 13.192, 21.088], [-1.967, 16.65, 21.088], [4.455, 11.117, 21.088], [2.479, 14.575, 21.088], [0.503, 18.034, 21.088], [6.926, 12.501, 21.088], [4.95, 15.959, 21.088], [-1.226, 12.501, 23.17], [-3.202, 15.959, 23.17], [-5.673, 14.576, 23.17], [3.22, 10.426, 23.17], [1.244, 13.884, 23.17], [-0.732, 17.342, 23.17], [5.691, 11.809, 23.17], [3.714, 15.267, 23.17], [1.738, 18.725, 23.17], [8.161, 13.192, 23.17], [0.75, 9.042, 23.17], [-3.45, 13.538, 23.17], [5.444, 9.388, 23.17], [2.973, 8.005, 23.17], [0.997, 11.463, 23.17], [-0.979, 14.921, 23.17], [-2.956, 18.379, 23.17], [3.467, 12.846, 23.17], [1.491, 16.304, 23.17], [-0.485, 19.763, 23.17], [5.938, 14.23, 23.17], [-1.473, 10.08, 23.17]]}, "structure_relaxed_by_DFT": {"cell_angstrom": [[5.435, 7.608, 0.0], [-10.869, 7.608, 0.0], [0.0, 0.0, 28.67]], "elements": ["O", "O", "O", "O", "O", "O", "O", "O", "O", "Ca", "Ca", "Ca", "Ti", "Ti", "Ti", "Ti", "Ti", "Ti", "Ca", "Ca", "Ca", "O", "O", "O", "O", "O", "O", "O", "O", "O", "O", "O", "O", "O", "O", "O", "O", "O", "O", "Ca", "Ca", "Ca", "Ti", "Ti", "Ti", "Ti", "Ti", "Ti", "Ca", "Ca", "Ca", "O", "O", "O", "O", "O", "O", "O", "O", "O", "O", "O", "O", "O", "O", "O", "O", "O", "O", "Ca", "Ca", "Ca", "Ti", "Ti", "Ti", "Ti", "Ti", "Ti", "Ca", "Ca", "Ca", "O", "O", "O", "O", "O", "O", "O", "O", "O", "O", "O", "O", "O", "O", "O", "O", "O", "O", "Ca", "Ca", "Ca", "Ti", "Ti", "Ti", "Ti", "Ti", "Ti", "Ca", "Ca", "Ca", "O", "O", "O", "O", "O", "O", "O", "O", "O", "Cr", "Cr", "Cr", "Cr", "Cr", "Cr", "Cr", "Cr", "Cr", "Cr", "Cr", "Cr", "Cr", "Cr", "Cr", "Cr", "Cr", "Cr", "Cr", "Cr", "Cr", "Cr", "Cr", "Cr", "Cr", "Cr", "Cr", "Cr", "Cr", "Cr", "Cr", "Cr", "Cr", "Cr", "Cr", "Cr", "Cr", "Cr", "Cr", "Cr", "Cr", "Cr", "Cr", "Cr", "Cr", "Cr", "Cr", "Cr", "Cr", "Cr", "Cr", "Cr", "Cr", "Cr", "Cr", "Cr", "Cr", "Cr", "Cr", "Cr", "Cr", "Cr", "Cr", "Cr", "Cr", "Cr", "Cr", "Cr", "Cr", "Cr", "Cr", "Cr", "Cr", "Cr", "Cr", "Cr", "Cr", "Cr", "Cr", "Cr", "Cr", "Cr", "Cr", "Cr", "Cr", "Cr", "Cr", "Cr"], "positions_angstrom": [[-0.917, 11.352, 5.5], [-6.352, 11.352, 5.5], [-0.917, 3.744, 5.5], [-0.917, 7.666, 5.5], [-6.352, 7.666, 5.5], [4.517, 7.666, 5.5], [-2.886, 13.313, 5.98], [2.549, 5.705, 5.98], [-2.886, 5.705, 5.98], [-5.208, 9.509, 6.401], [0.227, 1.901, 6.401], [0.227, 9.509, 6.401], [-2.404, 7.555, 6.432], [-7.839, 7.555, 6.432], [3.031, 7.555, 6.432], [-2.404, 11.463, 6.432], [-7.839, 11.463, 6.432], [-2.404, 3.855, 6.432], [-5.246, 5.705, 6.199], [-5.246, 13.313, 6.199], [0.188, 5.705, 6.199], [-2.844, 9.509, 6.447], [-8.278, 9.509, 6.447], [2.591, 9.509, 6.447], [-4.314, 11.598, 7.495], [1.121, 3.99, 7.495], [-4.314, 3.99, 7.495], [-9.749, 7.42, 7.495], [1.121, 7.42, 7.495], [-4.314, 7.42, 7.495], [-1.641, 11.666, 8.058], [-7.075, 11.666, 8.058], [-1.641, 4.058, 8.058], [-7.075, 7.352, 8.058], [3.794, 7.352, 8.058], [-1.641, 7.352, 8.058], [-0.138, 9.509, 8.684], [-5.572, 9.509, 8.684], [-0.138, 1.902, 8.684], [-2.866, 13.313, 9.132], [2.568, 5.705, 9.132], [-2.866, 5.705, 9.132], [-5.295, 7.622, 9.054], [-10.73, 7.622, 9.054], [0.14, 7.622, 9.054], [-5.295, 11.397, 9.054], [0.14, 3.789, 9.054], [-5.295, 3.789, 9.054], [-2.463, 9.509, 9.134], [-7.897, 9.509, 9.134], [-2.463, 1.901, 9.134], [-5.307, 13.313, 9.452], [0.127, 5.705, 9.452], [-5.307, 5.705, 9.452], [-3.856, 11.104, 10.22], [1.579, 3.496, 10.22], [-3.856, 3.496, 10.22], [-3.856, 7.916, 10.22], [-9.291, 7.916, 10.22], [1.579, 7.916, 10.22], [-1.115, 11.13, 10.692], [-6.563, 11.137, 10.698], [-1.099, 3.52, 10.719], [-1.116, 7.882, 10.71], [-6.553, 7.882, 10.705], [4.324, 7.893, 10.7], [-8.01, 5.708, 11.454], [2.832, 5.72, 11.472], [-2.603, 5.694, 11.47], [-5.225, 9.501, 11.723], [0.218, 1.889, 11.804], [0.259, 9.51, 11.673], [-2.666, 7.623, 11.774], [-8.111, 7.63, 11.767], [2.821, 7.636, 11.782], [-2.642, 11.391, 11.726], [-8.12, 11.386, 11.779], [-2.62, 3.781, 11.772], [-5.57, 5.751, 11.757], [-5.606, 13.322, 11.723], [-0.137, 5.707, 11.764], [-2.845, 9.523, 12.135], [-8.288, 9.508, 12.164], [2.605, 9.508, 12.147], [-4.304, 11.807, 12.96], [1.167, 4.152, 12.98], [-4.257, 4.068, 12.961], [-9.719, 7.245, 12.95], [1.186, 7.293, 13.036], [-4.252, 7.328, 12.966], [-1.601, 11.664, 13.407], [-7.007, 11.638, 13.399], [-1.527, 3.984, 13.518], [-6.973, 7.421, 13.454], [3.884, 7.463, 13.444], [-1.578, 7.281, 13.44], [-0.221, 9.502, 13.969], [-5.358, 9.573, 14.092], [0.193, 1.884, 14.187], [-8.346, 5.697, 14.171], [2.567, 5.703, 14.268], [-2.954, 5.683, 14.272], [-5.421, 7.623, 14.492], [-10.835, 7.605, 14.56], [-0.039, 7.653, 14.41], [-5.462, 11.403, 14.393], [0.064, 3.797, 14.576], [-5.466, 3.789, 14.378], [-2.677, 9.6, 14.356], [-8.175, 9.376, 14.438], [-2.635, 1.912, 14.39], [-5.859, 13.326, 15.278], [0.296, 5.723, 15.196], [-5.24, 5.69, 14.876], [-3.871, 11.525, 15.645], [1.994, 3.669, 15.65], [-4.092, 3.356, 15.78], [-3.751, 8.046, 15.758], [-9.069, 7.328, 15.535], [1.164, 8.336, 15.843], [-2.28, 14.278, 17.061], [6.672, 10.14, 17.149], [4.243, 8.727, 17.171], [2.197, 12.143, 17.173], [0.306, 15.659, 17.194], [-1.805, 19.006, 17.025], [4.701, 13.536, 16.942], [2.75, 16.897, 17.243], [-4.731, 12.828, 16.997], [7.274, 14.839, 17.244], [-0.238, 10.838, 17.146], [-2.466, 11.736, 17.046], [-4.429, 15.42, 17.205], [4.016, 6.353, 17.003], [1.956, 9.68, 17.167], [-0.073, 13.298, 16.86], [-1.869, 16.653, 17.288], [4.414, 11.106, 17.22], [2.516, 14.502, 17.142], [0.516, 18.067, 17.111], [6.861, 12.554, 17.048], [5.01, 15.983, 17.154], [-1.23, 12.514, 19.208], [-3.2, 15.973, 19.28], [-5.657, 14.56, 19.223], [3.213, 10.422, 19.278], [1.249, 13.88, 19.236], [-0.724, 17.351, 19.275], [5.68, 11.832, 19.242], [3.739, 15.234, 19.248], [1.741, 18.745, 19.235], [8.18, 13.176, 19.231], [0.757, 9.048, 19.278], [-3.446, 13.54, 19.204], [5.437, 9.396, 19.299], [2.991, 7.994, 19.25], [0.998, 11.476, 19.258], [-0.963, 14.889, 19.262], [-2.971, 18.41, 19.251], [3.469, 12.851, 19.262], [1.501, 16.304, 19.292], [-0.488, 19.766, 19.201], [5.949, 14.218, 19.235], [-1.466, 10.085, 19.252], [-2.209, 14.231, 21.371], [6.684, 10.081, 21.371], [4.214, 8.698, 21.371], [2.238, 12.156, 21.371], [0.261, 15.614, 21.371], [-1.715, 19.072, 21.371], [4.708, 13.539, 21.371], [2.732, 16.997, 21.371], [-4.679, 12.847, 21.371], [7.178, 14.922, 21.371], [-0.233, 10.772, 21.371], [-2.456, 11.81, 21.371], [-4.432, 15.268, 21.371], [3.967, 6.277, 21.371], [1.99, 9.735, 21.371], [0.014, 13.193, 21.371], [-1.962, 16.651, 21.371], [4.461, 11.118, 21.371], [2.485, 14.576, 21.371], [0.508, 18.034, 21.371], [6.931, 12.502, 21.371], [4.955, 15.96, 21.371], [-1.221, 12.502, 23.454], [-3.197, 15.96, 23.454], [-5.667, 14.576, 23.454], [3.226, 10.427, 23.454], [1.25, 13.885, 23.454], [-0.727, 17.343, 23.454], [5.696, 11.81, 23.454], [3.72, 15.268, 23.454], [1.744, 18.726, 23.454], [8.166, 13.193, 23.454], [0.755, 9.043, 23.454], [-3.444, 13.539, 23.454], [5.449, 9.389, 23.454], [2.979, 8.006, 23.454], [1.002, 11.464, 23.454], [-0.974, 14.922, 23.454], [-2.95, 18.38, 23.454], [3.473, 12.847, 23.454], [1.496, 16.305, 23.454], [-0.48, 19.764, 23.454], [5.943, 14.23, 23.454], [-1.468, 10.081, 23.454]]}, "notes_on_the_results": {"warnings": ["The ceramic's top, from which the height is taken, is at its highest O, and 0.45 Å above the bare face's. Of the atoms in its outer 1 Å, 8 of 12 O have risen by 0.14 to 0.45 Å, 2 of 6 Ti have risen by 0.10 to 0.12 Å, 3 of 12 O have sunk by 0.25 to 0.47 Å and 5 of 6 Ca have sunk by 0.10 to 0.53 Å. The rest have kept their heights within 0.1 Å."]}, "run_times": ["search of a film's placings with PET-MAD (208 atoms): 176 s on 16 vCPUs (Intel Xeon).", "r²SCAN+rVV10 relaxation of a slab in our DFT code (208 atoms): 1,666 s on 60 vCPUs (Intel Xeon).", "r²SCAN+rVV10 relaxation of a slab in our DFT code, 6 runs (88 to 120 atoms): 80 to 1,958 s each on 16 vCPUs (AMD EPYC, Intel Xeon).", "r²SCAN+rVV10 levels of a slab in our DFT code (208 atoms): 827 s on 60 vCPUs (AMD EPYC)."]}